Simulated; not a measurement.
{"formula": "Y4Zr3O12", "space_group": "P-1", "property": "surface energy and band edges", "of": {"face": "(0 1 -1)", "termination": "O, with O at 0.15 Å, O at 0.32 Å, O at 0.43 Å and O at 0.53 Å beneath it as cut"}, "method": {"name": "r²SCAN on a slab, with HSE06 for the band edges that are marked so", "program": "dft", "known_error": "In our tests on ten faces, ionisation energies were on average 0.4 eV off in HSE06 and 0.8 in r²SCAN, and up to 1.1 and 1.7 too low (MgO), and seven faces' affinities 0.3 and 0.4 eV off on average, and up to 0.9 and 1.2; the surface energy is untested."}, "notes": ["The band edges are the crystal's own, and leave out the face's states in the gap.", "The cut breaks 7.3 Y–O (2.25 to 2.28 Å) and 6.1 Zr–O (2.07 to 2.93 Å) bonds per nm², for the two new faces together.", "The slab is bare and stoichiometric. A learned potential (PET-OMat) chose its cut and starting positions, from which r²SCAN relaxed it, with its middle held. A reconstruction may have been missed.", "The remaining notes are on the crystal's structure and ground state.", "The gap in r²SCAN is typically 20 to 30% too narrow, by our tests."], "caution": "The crystal's structure or ground state is in some doubt; see the notes after the results.", "structure": {"cell": {"a": 6.362, "b": 6.443, "c": 12.768, "alpha": 99.29, "beta": 99.25, "gamma": 99.33}, "sites": [["Y", "2i", 0.1129, 0.134, 0.4015], ["Y", "2i", 0.1914, 0.3898, 0.6819], ["Y", "2i", 0.2034, 0.3897, 0.1813], ["Y", "2i", 0.3584, 0.6948, 0.9479], ["Zr", "2i", 0.1079, 0.1434, 0.9056], ["Zr", "2i", 0.3528, 0.6733, 0.4471], ["Zr", "2i", 0.4913, 0.9933, 0.7469], ["O", "2i", 0.0648, 0.8321, 0.9621], ["O", "2i", 0.0717, 0.4146, 0.8423], ["O", "2i", 0.0899, 0.8187, 0.4614], ["O", "2i", 0.0931, 0.4333, 0.3423], ["O", "2i", 0.1804, 0.0562, 0.7158], ["O", "2i", 0.1839, 0.0353, 0.2048], ["O", "2i", 0.3144, 0.4046, 0.029], ["O", "2i", 0.3275, 0.4231, 0.5336], ["O", "2i", 0.4224, 0.0758, 0.9056], ["O", "2i", 0.426, 0.6966, 0.2934], ["O", "2i", 0.4278, 0.6833, 0.7787], ["O", "2i", 0.4717, 0.1112, 0.4107]], "relaxed_in": "r²SCAN", "starting_structure": "a calculated one from the Materials Project", "slab": {"atoms": 114, "thickness_A": 18.2, "surface_cell": {"a": 6.36, "b": 13.34, "gamma": 76.6}}}, "values": {"surface_energy_J_per_m2": 1.05, "ionisation_energy_eV": 6.47, "electron_affinity_eV": 1.72, "ionisation_energy_hse06_eV": 7.19, "electron_affinity_hse06_eV": 1.32, "gap_at_face_eV": 4.17, "filled_surface_states_above_valence_top_eV": 0.34, "empty_surface_states_below_conduction_bottom_eV": 0.25, "tensile_surface_stress_averaged_over_directions_N_per_m": 2.5, "outer_atoms_move_out_from_slab_middle_A": {"O": -0.14}}, "ground_state": {"method": "r²SCAN", "program": "dft", "energy_above_hull_meV_per_atom": 7, "magnetic_order": "none"}, "notes_on_the_results": {"notes": ["Another cut of this face gives 1.05 J/m².", "The remaining notes are on the crystal's structure and ground state.", "The crystal lies 7 meV per atom above another structure of this formula, one from the Materials Project in space group P-1 too but with its atoms arranged differently."]}, "run_times": {"this_property": ["The learned potential PET-OMat, first guess at the structure, which DFT may not use (38 atoms): 18 s on 4 vCPUs (AMD EPYC).", "The learned potential PET-OMat, screening and relaxations of candidate slabs, 4 runs: from 2.1 min (at most 128 atoms, 1 face) to 9.9 min (at most 128 atoms, 12 faces) on 16 vCPUs (AMD EPYC), summing to 20 min.", "r²SCAN relaxation in a fixed cell, 8 runs (cell with vacuum): from 25 s (38 atoms, 9 k-points, 7 steps) to 2.0 min (228 atoms, 2 k-points, 6 steps) on 16 vCPUs (AMD EPYC), summing to 7.5 min.", "r²SCAN single point, 14 runs: from 10 s (38 atoms, 48 k-points) to 3.5 min (228 atoms, 6 k-points, cell with vacuum) on 16 vCPUs (AMD EPYC), summing to 11 min.", "r²SCAN single point (38 atoms, 4 k-points, cell with vacuum): 18 s on 4 vCPUs (AMD EPYC).", "r²SCAN single point with band energies, 5 runs: from 10 s (38 atoms, 18 k-points, bands at 1 k-point) to 7.1 min (228 atoms, 6 k-points, bands at 14 k-points, cell with vacuum) on 16 vCPUs (AMD EPYC), summing to 12 min.", "r²SCAN single point with band energies (38 atoms, 12 k-points, bands at 1 k-point): 36 s on 4 vCPUs (AMD EPYC).", "HSE06 single point with band energies (38 atoms, 12 k-points, bands at 5 k-points): 37 s on 16 vCPUs (AMD EPYC).", "HSE06 single point, 4 runs (cell with vacuum): from 33 s (38 atoms, 4 k-points) to 5.5 min (152 atoms, 2 k-points) on 16 vCPUs (AMD EPYC), summing to 8.1 min.", "Together these used 16 vCPU-hours.", "These runs were for 4 cuts of its faces together."]}}